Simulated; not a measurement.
{"subject": "A step of wet etching: the Si–C bond of Si(OSiH₃)₂(OH)–CH₃, attacked in water by HO₂⁻, as an oxidant, with 3 further water molecules", "context": "The cluster is a free molecule that stands for one site of a low-k organosilicate, with no lattice to hold it. The etchant is met in the SC-1 clean. Clusters and etchants are crossed systematically, so this needn't be a workable etch, and one step's rate isn't a film's etch rate.", "cluster_smiles": "O[Si:1](O[SiH3])(O[SiH3])[CH3:2]", "etchant_smiles": "[O-:3][OH:4]", "numbered_atoms": "1 is the centre, 2 leaves it, and 3 or an atom like it attacks, and parts from 4. Protons on N, O, S and halogens are free to move, so the names are of the starting forms.", "total_charge": -1, "method": {"search": "A learned potential (OrbMol-v2), with a correction for the solvent that we fitted to DFT, searched at random for the complexes, intermediates and saddles, with protons passing directly or by way of the other molecules. It kept only paths on which the named etchant breaks the named bond, though a water may bind the centre too, and which leave the cluster's other bonds whole. So an attack by another of the molecules, on another bond or on a capping group may be faster. Most of that search ran on a quicker network that we taught to copy the potential, which then refined the lowest. All structures are closed shells, so no path by way of radicals, or of the solid's own electrons and holes, was searched.", "structures_and_vibrations": "B3LYP-D4 in PySCF, in a C-PCM continuum of water with SMD's radii (but at least 2 Å for metals), then converged the lowest candidates, followed each saddle downhill to both its ends by relaxations in short steps, and gave the vibrations, by differences of its forces. Its basis is def2-SVP on H to F, and def2-TZVP on heavier atoms without the main groups' f functions, with diffuse functions on N, chalcogens and halogens. Every structure, vibration and energy here is from DFT or beyond. ", "energies": "Final energies are single points by PySCF, in the def2-TZVPD basis with density fitting, in SMD's continuum of water at 25 °C, with SMD18's radii for Br and I and at least 2 Å for each metal. Elements past Kr have def2's scalar-relativistic core potentials, and there is no other relativity, no spin–orbit coupling and no counterpoise correction. The second continuum is C-PCM, with 1.2 times the van der Waals radii (1.32 Å for H, and at least 2.4 Å for metals) and no surface tensions. The values in a vacuum are on the same structures. There most ions with two or more negative charges don't bind their last electrons, which only the basis holds in. CCSD(T) is a composite estimate of its basis limit in a vacuum, with ωB97M-V's solvation energy added: Hartree–Fock in quadruple zeta, MP2's correlation extrapolated from triple and quadruple zeta (both by PySCF), and Psi4's DLPNO-CCSD(T) less its local MP2 in triple zeta, with its normal cut-offs, but for a tight one on pairs and looser ones on triples. The bases are jun-cc-pV(n+d)Z for H, B to F and Al to Cl, cc-pwCVnZ for the d block, and aug-cc-pwCVnZ less its highest diffuse shell for the heavier p block, with core potentials from Cu on. The d block's outer cores and the heavier p block's d shells are correlated, and other cores are frozen. On 14 small reactions of ours, the local approximation was 0.014 eV (0.6% of their mean size) from canonical CCSD(T) on average, and at most 0.04 eV (3%), and bound every complex a little too weakly.", "charges_and_bond_orders": "Charges, Wiberg's bond orders (both in intrinsic atomic orbitals) and frontier levels are ωB97M-V's in SMD. Atoms are numbered by their lines in that point's own structure, and angles are in degrees.", "free_energies": "A free energy adds to each method's energy the zero-point and thermal terms of a rigid rotor and harmonic oscillator, with Grimme's free-rotor entropy for soft modes, at 1 mol/L. Each state is the lowest arrangement that was found for it, with no symmetry number or entropy of conformers, so values are for one bond. Changes of conformer and of hydrogen bonds, the moves of protons away from an intermediate's centre or within the reactants' and products' complexes, and a metal's uptake of water are all taken to be fast.", "barriers_and_rates": "The barrier is the largest rise in free energy along the path, from the separate reactants, their complex, or any intermediate that is reached before that rise's top. B3LYP-D4, with estimated thermal terms, judges which minima off the path are so reached. But where such a minimum seemed deep enough to raise the barrier, and its way in lay within about 30 kJ/mol of that top, ωB97M-V at 25 °C settles it for all methods. Every method's barrier is along the path that is lowest by ωB97M-V, which needn't be its own lowest. Rates are Eyring's, with no tunnelling or recrossing. The continuum is that of pure water at 25 °C at every temperature, which is a rough stand-in for a hot or concentrated bath, and its own entropy is counted in the energy. Bringing molecules together costs a gas's entropy here, so a barrier from the separate reactants probably grows too fast with temperature, by roughly 15 kJ/mol in 100 K, and these rates give no reliable activation energy."}, "known_errors": "These calculations missed their check against measurements, in every method. On 31 measured rates of molecules in water, ωB97M-V's barriers are 13 kJ/mol (17%) off on average, which is over a hundredfold in rate. It orders 49 of 53 clearly different pairs of molecules' rates rightly, but its differences are about as far off as the measured ones are large. Against 19 etch rates of Si, Ge and their compounds, each taken as one site's barrier, it's 27 kJ/mol (30%) off, and orders only 16 of 21 clear pairs rightly, so it doesn't predict selectivities. Its 22 activation energies are 30 kJ/mol (51%) too low on average. No molecule tested an oxidation, fluoride's attack on Si, or any bond of Si or Ge but Si–O, and nothing tested HfO₂, ZrO₂, a low-k film or any III–V compound but AlN. In our oxidations by peroxides, ωB97M-V is on average 14 kJ/mol (about 12% of the barrier) above CCSD(T) at 100 highest saddles whose O–O is over 1.7 Å, by up to 49, but on average level with it at 292 shorter ones. So a barrier with a long O–O is probably too high, and its choice between two mechanisms with unlike O–O lengths is unreliable. The products' complex is the lowest oxidised form that was found, which may lie further steps beyond the last saddle. In our own tests, three new searches in place of the one, with an earlier and less thorough way of following them up, moved 102 barriers by 4 kJ/mol (6%) on average, 13 of them by over 10, and by at most 26. Converging and vibrating the structures again in a triple-zeta basis on every atom moved 21 smaller cases' barriers by 1.2 kJ/mol (1.4%) on average, and by at most 4. The forces leave out the grid's response. Adding it, on a finer grid, moved 34 structures' free energies by 0.3 kJ/mol on average (0.4% of a typical barrier), and by at most 3.", "separate_reactants": {"about": "The zero of every level is the cluster alone at 1 mol/L, and the etchant together with its waters at 1 mol/L, each in the continuum. The etchant's waters are arranged as in a further search, for forms with fewer hydrogen bonds, whose softer vibrations lower the free energy. ", "cluster": {"centre": "Si2", "centre's_charge": 1.85, "centre's_neighbours": [{"atoms": "Si2–C1", "group": "CH₃, which leaves", "length_ang": 1.836, "bond_order": 0.81, "charge": -0.94}, {"atoms": "Si2–O3", "group": "OH", "length_ang": 1.646, "bond_order": 0.76, "charge": -0.91, "hydrogen_bonds_accepted": 0, "angle_from_the_leaving_atom": 108}, {"atoms": "Si2–O4", "group": "O(Si)", "length_ang": 1.638, "bond_order": 0.72, "charge": -1.02, "hydrogen_bonds_accepted": 0, "angle_from_the_leaving_atom": 112}, {"atoms": "Si2–O6", "group": "O(Si)", "length_ang": 1.639, "bond_order": 0.72, "charge": -1.02, "hydrogen_bonds_accepted": 0, "angle_from_the_leaving_atom": 110}], "highest_filled_eV": -10.955, "lowest_empty_eV": 0.766, "imaginary_modes_counted_as_real_per_cm": ["15i"]}, "etchant_with_its_waters": {"molecules": "HO₂⁻ + 3 H₂O", "highest_filled_eV": -8.871, "imaginary_modes_counted_as_real_per_cm": ["54i"]}}, "mechanism": "oxidation in several steps", "lowest_path_found": [{"point": "the reactants' complex", "molecules": "Si₃CH₉O₃⁻ + H₂O₂ + 3 H₂O", "free_energy_at_25_C_kJ_per_mol": {"ωB97M-V": 6.7, "PBE0-D3(BJ)": 4.2, "r²SCAN-D4": 1.0, "LC-ωPBE-D3(BJ)": 9.7, "ωB97M-V in C-PCM": 2.4}, "energy_without_thermal_terms_by_ωB97M-V_kJ_per_mol": -71.1, "centre": "Si2", "centre's_charge": 1.79, "centre's_neighbours": [{"atoms": "Si2–C7", "group": "CH₃, which leaves", "length_ang": 1.852, "bond_order": 0.78, "charge": -0.93}, {"atoms": "Si2–O1", "group": "O", "length_ang": 1.601, "bond_order": 0.9, "charge": -1.02, "hydrogen_bonds_accepted": 3, "angle_from_the_leaving_atom": 114}, {"atoms": "Si2–O3", "group": "O(Si)", "length_ang": 1.658, "bond_order": 0.68, "charge": -1.02, "hydrogen_bonds_accepted": 0, "angle_from_the_leaving_atom": 107}, {"atoms": "Si2–O5", "group": "O(Si)", "length_ang": 1.66, "bond_order": 0.68, "charge": -1.02, "hydrogen_bonds_accepted": 0, "angle_from_the_leaving_atom": 108}]}, {"point": "saddle 1", "what": "Between the two ends of its descents, Si2–O8 forms.", "unstable_mode_per_cm": "111i", "that_mode_mostly_changes": ["Si2–O8"], "free_energy_at_25_C_kJ_per_mol": {"ωB97M-V": 49.2, "PBE0-D3(BJ)": 54.4, "r²SCAN-D4": 46.4, "LC-ωPBE-D3(BJ)": 57.8, "ωB97M-V in C-PCM": 44.4}, "energy_without_thermal_terms_by_ωB97M-V_kJ_per_mol": -29.4, "centre": "Si2", "centre's_charge": 1.8, "centre's_neighbours": [{"atoms": "Si2–C7", "group": "CH₃, which leaves", "length_ang": 1.851, "bond_order": 0.8, "charge": -0.92}, {"atoms": "Si2–O1", "group": "OH", "length_ang": 1.657, "bond_order": 0.74, "charge": -0.91, "hydrogen_bonds_accepted": 0, "angle_from_the_leaving_atom": 119}, {"atoms": "Si2–O3", "group": "O(Si)", "length_ang": 1.664, "bond_order": 0.68, "charge": -1.0, "hydrogen_bonds_accepted": 1, "angle_from_the_leaving_atom": 117}, {"atoms": "Si2–O5", "group": "O(Si)", "length_ang": 1.677, "bond_order": 0.65, "charge": -1.02, "hydrogen_bonds_accepted": 0, "angle_from_the_leaving_atom": 104}, {"atoms": "Si2–O8", "group": "O(O)", "length_ang": 2.449, "bond_order": 0.16, "charge": -0.54, "hydrogen_bonds_accepted": 2, "angle_from_the_leaving_atom": 81}]}, {"point": "intermediate 1", "what": "an adduct", "molecules": "Si₃CH₁₁O₅⁻ + 3 H₂O", "free_energy_at_25_C_kJ_per_mol": {"ωB97M-V": 35.4, "PBE0-D3(BJ)": 43.1, "r²SCAN-D4": 32.7, "LC-ωPBE-D3(BJ)": 46.2, "ωB97M-V in C-PCM": 28.6}, "energy_without_thermal_terms_by_ωB97M-V_kJ_per_mol": -56.6, "centre": "Si2", "centre's_charge": 1.76, "centre's_neighbours": [{"atoms": "Si2–C7", "group": "CH₃, which leaves", "length_ang": 1.881, "bond_order": 0.76, "charge": -0.91}, {"atoms": "Si2–O1", "group": "OH", "length_ang": 1.689, "bond_order": 0.71, "charge": -0.91, "hydrogen_bonds_accepted": 0, "angle_from_the_leaving_atom": 126}, {"atoms": "Si2–O3", "group": "O(Si)", "length_ang": 1.701, "bond_order": 0.63, "charge": -1.0, "hydrogen_bonds_accepted": 1, "angle_from_the_leaving_atom": 118}, {"atoms": "Si2–O5", "group": "O(Si)", "length_ang": 1.772, "bond_order": 0.52, "charge": -1.04, "hydrogen_bonds_accepted": 0, "angle_from_the_leaving_atom": 93}, {"atoms": "Si2–O8", "group": "O(O)", "length_ang": 1.861, "bond_order": 0.47, "charge": -0.54, "hydrogen_bonds_accepted": 1, "angle_from_the_leaving_atom": 86}]}, {"point": "saddle 2", "what": "Between the two ends of its descents, C7–O8 forms, Si2–C7 breaks, O8–O9 breaks and H13 moves from O1 to O9.", "unstable_mode_per_cm": "551i", "that_mode_mostly_changes": ["O8–O9", "C7–O8"], "free_energy_at_25_C_kJ_per_mol": {"ωB97M-V": 137.9, "PBE0-D3(BJ)": 121.1, "r²SCAN-D4": 78.3, "LC-ωPBE-D3(BJ)": 168.8, "ωB97M-V in C-PCM": 128.5}, "energy_without_thermal_terms_by_ωB97M-V_kJ_per_mol": 54.2, "centre": "Si2", "centre's_charge": 1.81, "centre's_neighbours": [{"atoms": "Si2–C7", "group": "CH₃, which leaves", "length_ang": 2.084, "bond_order": 0.46, "charge": -0.76}, {"atoms": "Si2–O1", "group": "OH", "length_ang": 1.716, "bond_order": 0.63, "charge": -0.9, "hydrogen_bonds_accepted": 1, "angle_from_the_leaving_atom": 166}, {"atoms": "Si2–O3", "group": "O(Si)", "length_ang": 1.681, "bond_order": 0.62, "charge": -1.01, "hydrogen_bonds_accepted": 1, "angle_from_the_leaving_atom": 92}, {"atoms": "Si2–O5", "group": "O(Si)", "length_ang": 1.675, "bond_order": 0.65, "charge": -1.02, "hydrogen_bonds_accepted": 0, "angle_from_the_leaving_atom": 91}, {"atoms": "Si2–O8", "group": "O(O)", "length_ang": 1.675, "bond_order": 0.69, "charge": -0.55, "hydrogen_bonds_accepted": 0, "angle_from_the_leaving_atom": 70}], "other_changing_bonds": [{"atoms": "C7–O8", "length_ang": 2.19, "bond_order": 0.28}, {"atoms": "O8–O9", "length_ang": 1.768, "bond_order": 0.64}]}, {"point": "the products' complex", "molecules": "Si₃H₇O₄⁻ + CH₄O + 3 H₂O", "free_energy_at_25_C_kJ_per_mol": {"ωB97M-V": -330.1, "PBE0-D3(BJ)": -328.1, "r²SCAN-D4": -331.5, "LC-ωPBE-D3(BJ)": -327.4, "ωB97M-V in C-PCM": -333.9}, "energy_without_thermal_terms_by_ωB97M-V_kJ_per_mol": -410.7, "centre": "Si2", "centre's_charge": 1.88, "centre's_neighbours": [{"atoms": "Si2–C7", "group": "CH₃(O), which leaves", "length_ang": 4.105, "bond_order": 0, "charge": -0.21}, {"atoms": "Si2–O1", "group": "OH", "length_ang": 1.643, "bond_order": 0.75, "charge": -0.94, "hydrogen_bonds_accepted": 0}, {"atoms": "Si2–O3", "group": "O(Si)", "length_ang": 1.653, "bond_order": 0.67, "charge": -1.02, "hydrogen_bonds_accepted": 0}, {"atoms": "Si2–O5", "group": "O(Si)", "length_ang": 1.647, "bond_order": 0.68, "charge": -1.02, "hydrogen_bonds_accepted": 0}, {"atoms": "Si2–O8", "group": "O", "length_ang": 1.591, "bond_order": 0.91, "charge": -1.04, "hydrogen_bonds_accepted": 3}]}], "barrier": {"at_25_C_kJ_per_mol": {"ωB97M-V": 137.9, "PBE0-D3(BJ)": 121.1, "r²SCAN-D4": 78.3, "LC-ωPBE-D3(BJ)": 168.8, "ωB97M-V in C-PCM": 128.5}, "range_over_the_methods_kJ_per_mol": 90.5, "that_range_as_percent_of_ωB97M-V's_barrier": 66, "by_ωB97M-V_it_runs": "from the separate reactants to saddle 2", "its_parts_by_ωB97M-V_kJ_per_mol": {"energy_in_a_vacuum": -29.9, "the_continuum": 84.1, "zero_point_energy": 15.7, "thermal_enthalpy": -7.2, "minus_T_times_entropy": 75.3}, "the_same_rise_by_the_structures'_B3LYP-D4_kJ_per_mol": 122.2}, "rates": [{"celsius": 25, "barrier_by_ωB97M-V_kJ_per_mol": 137.9, "log10_of_the_rate_per_second_with_1_mol_per_L_of_etchant": {"ωB97M-V": -11.4, "PBE0-D3(BJ)": -8.4, "r²SCAN-D4": -0.9, "LC-ωPBE-D3(BJ)": -16.8, "ωB97M-V in C-PCM": -9.7}, "log10_of_the_dilute_rate_constant_from_the_separate_reactants_by_ωB97M-V_L_per_mol_s": -11.4}, {"celsius": 80, "barrier_by_ωB97M-V_kJ_per_mol": 150.9, "log10_of_the_rate_per_second_with_1_mol_per_L_of_etchant": {"ωB97M-V": -9.5, "PBE0-D3(BJ)": -7.0, "r²SCAN-D4": -0.6, "LC-ωPBE-D3(BJ)": -14.0, "ωB97M-V in C-PCM": -8.1}}], "net_reaction": {"about": "That bond's reaction with the neutral reagent, between separate molecules in the continuum with no explicit water, each at 1 mol/L but for water, which is pure. The path's own products may differ from these, as by taking up water. Against eight measured equilibria, ωB97M-V's net reactions are 28 kJ/mol (109%) too favourable for the four in which HF replaces a borate's OH, and 6 (47%) off on average for the rest.", "smiles": "C[Si](O)(O[SiH3])O[SiH3] + OO >> CO[Si](O)(O[SiH3])O[SiH3] + O", "free_energy_at_25_C_kJ_per_mol": {"ωB97M-V": -322.2, "PBE0-D3(BJ)": -315.8, "r²SCAN-D4": -318.7, "LC-ωPBE-D3(BJ)": -321.4, "CCSD(T)": -332.2, "ωB97M-V in C-PCM": -323.8}, "energy_without_thermal_terms_by_ωB97M-V_kJ_per_mol": -342.7}, "other_saddles_or_held_points": {"about": "These are the structures' own B3LYP-D4 energies, with no thermal terms, above the reactants' complex. None is on the paths above.", "list": [{"between": ["the reactants' complex", "an adduct"], "is_a_saddle": true, "energy_kJ_per_mol": 81.3, "changing_bonds_ang": ["Si–O 1.95", "O–H 1.25", "O–H 1.17"]}]}, "starts_in_the_search": 8295, "series": ["Si–CH₃, with OH or OSiH₃ on the centre, in which what changes is the number of OSiH₃ groups on the centre", "Si(OSiH₃)₂(OH)–CH₃ with each etchant"], "structures_ang": {"the separate cluster": ["C -2.370 0.268 -0.592", "Si -0.568 0.614 -0.525", "O -0.275 1.961 -1.425", "O 0.326 -0.616 -1.134", "Si 1.053 -2.071 -0.889", "O -0.092 0.852 1.025", "Si 1.154 0.907 2.098", "H -2.609 -0.626 0.006", "H -2.947 1.116 -0.190", "H -2.694 0.088 -1.629", "H 0.640 2.259 -1.546", "H 2.512 -1.926 -1.109", "H 0.805 -2.539 0.496", "H 0.502 -3.053 -1.853", "H 1.724 2.275 2.136", "H 0.633 0.546 3.437", "H 2.209 -0.055 1.694"], "the reactants' complex": ["O -0.152 0.207 -1.073", "Si 0.100 1.171 0.180", "O 1.125 0.463 1.275", "Si 1.212 -0.426 2.647", "O -1.311 1.451 1.010", "Si -2.870 0.988 1.201", "C 0.828 2.813 -0.272", "O -1.510 -1.947 -0.670", "O -0.985 -2.363 0.611", "O -0.982 1.244 -3.372", "O 1.406 -3.317 -0.227", "O 1.919 -1.211 -1.856", "H -0.107 -2.765 0.362", "H 1.742 -1.779 2.350", "H -0.118 -0.553 3.293", "H 2.140 0.245 3.592", "H -3.584 2.061 1.935", "H -2.958 -0.269 1.985", "H -3.528 0.782 -0.114", "H 0.971 3.446 0.618", "H 1.807 2.681 -0.760", "H 0.169 3.350 -0.974", "H -0.266 1.824 -3.672", "H -0.658 0.872 -2.501", "H -1.002 -1.077 -0.842", "H 1.656 -2.578 -0.843", "H 2.035 -3.252 0.508", "H 1.131 -0.639 -1.597", "H 1.789 -1.421 -2.793"], "saddle 1": ["O 0.344 -1.470 -1.415", "Si -0.724 -0.572 -0.521", "O -0.813 1.026 -0.977", "Si -1.998 1.957 -1.649", "O -2.169 -1.136 -1.158", "Si -2.736 -2.032 -2.404", "C -0.881 -0.926 1.289", "O 1.438 0.297 0.232", "O 1.895 1.298 -0.729", "O 3.578 -0.896 1.169", "O 0.978 1.819 2.291", "O 3.200 0.616 3.518", "H 1.253 -1.249 -1.150", "H -2.393 1.439 -2.982", "H -1.444 3.323 -1.797", "H -3.192 1.998 -0.770", "H -2.407 -3.469 -2.217", "H -4.210 -1.879 -2.450", "H -2.165 -1.582 -3.700", "H -1.492 -1.830 1.438", "H 0.093 -1.074 1.775", "H -1.390 -0.088 1.792", "H 1.033 1.594 -1.086", "H 4.337 -0.612 0.638", "H 2.777 -0.441 0.752", "H 0.141 1.531 2.683", "H 1.108 1.215 1.484", "H 2.401 1.092 3.196", "H 3.438 0.049 2.750"], "intermediate 1": ["O 0.732 -1.552 -1.596", "Si -0.049 -0.923 -0.236", "O -0.483 0.720 -0.318", "Si -1.738 1.395 -1.153", "O -1.615 -1.401 -0.917", "Si -2.106 -2.361 -2.129", "C -0.371 -1.841 1.373", "O 1.600 -0.460 0.492", "O 2.517 0.195 -0.428", "O 0.244 2.356 1.809", "O 2.180 2.906 -0.068", "O 2.071 0.564 2.909", "H 1.674 -1.325 -1.616", "H -1.745 1.006 -2.583", "H -1.520 2.863 -1.077", "H -3.059 1.102 -0.548", "H -1.561 -3.743 -2.020", "H -3.591 -2.460 -2.081", "H -1.743 -1.841 -3.476", "H -0.466 -2.918 1.154", "H 0.399 -1.715 2.146", "H -1.340 -1.515 1.785", "H 2.326 1.163 -0.315", "H -0.067 1.725 1.120", "H 0.834 1.803 2.370", "H 1.479 2.870 0.629", "H 1.753 3.329 -0.828", "H 1.915 0.114 2.031", "H 1.732 -0.056 3.571"], "saddle 2": ["O 0.527 -0.813 1.101", "Si 0.536 0.620 0.157", "O 0.089 -0.090 -1.300", "Si 0.907 -0.742 -2.568", "O 2.196 0.842 0.178", "Si 3.427 0.024 0.902", "C 0.264 2.540 -0.607", "O -0.598 1.439 1.079", "O -1.305 0.541 2.428", "O -3.608 0.121 1.125", "O -2.602 -1.029 -1.190", "O -0.852 -2.966 0.037", "H -0.028 -0.659 1.892", "H 1.619 0.318 -3.327", "H 1.901 -1.740 -2.103", "H -0.082 -1.400 -3.453", "H 3.517 -1.377 0.423", "H 4.684 0.728 0.542", "H 3.291 0.026 2.380", "H -0.737 2.761 -0.995", "H 0.627 3.348 0.038", "H 0.962 2.397 -1.449", "H -1.225 1.252 3.085", "H -4.132 -0.511 1.639", "H -2.795 0.293 1.676", "H -2.987 -0.622 -0.376", "H -1.737 -0.587 -1.297", "H -0.296 -2.240 0.405", "H -1.564 -2.475 -0.421"], "the products' complex": ["O 0.864 1.659 -1.636", "Si 0.459 1.060 -0.161", "O 1.830 0.405 0.488", "Si 2.403 -0.464 1.756", "O 0.114 2.394 0.740", "Si -0.803 2.950 1.982", "C 0.447 -2.888 -1.287", "O -0.736 0.009 -0.177", "O -0.442 -1.946 -1.877", "O -3.220 0.970 -0.272", "O -1.291 -1.277 2.094", "O 0.853 -0.286 -3.564", "H 0.882 1.005 -2.380", "H 1.856 0.055 3.035", "H 2.042 -1.896 1.620", "H 3.880 -0.337 1.770", "H -1.395 1.823 2.746", "H 0.057 3.752 2.886", "H -1.892 3.812 1.461", "H 0.023 -3.312 -0.361", "H 0.614 -3.707 -2.003", "H 1.421 -2.428 -1.046", "H -0.603 -1.206 -1.211", "H -2.282 0.622 -0.261", "H -3.225 1.636 -0.974", "H -1.411 -0.569 2.744", "H -1.077 -0.795 1.246", "H 0.283 -0.073 -4.317", "H 0.350 -0.967 -3.040"]}, "run_times": ["search by a learned potential (OrbMol-v2) plus a model of solvation (29 atoms): 969 s on 32 vCPUs (AMD EPYC).", "convergence of saddles, with the descents to their ends, by B3LYP-D4 in C-PCM water, in PySCF, 6 runs (29 atoms): 83 to 882 s each on 8 vCPUs (AMD EPYC, Intel Xeon).", "relaxation of the lowest candidates by B3LYP-D4 in C-PCM water, in PySCF, 5 runs (17 to 29 atoms): 146 to 607 s each on 8 vCPUs (AMD EPYC, Intel Xeon).", "vibrations by B3LYP-D4 in C-PCM water, in PySCF, 5 runs (29 atoms): 533 to 976 s each on 32 vCPUs (AMD EPYC, Intel Xeon).", "search by a learned potential (OrbMol-v2) plus a model of solvation, 3 runs (12 to 18 atoms): 177 to 329 s each on 16 vCPUs (AMD EPYC, Intel Xeon).", "vibrations by B3LYP-D4 in C-PCM water, in PySCF, 2 runs (17 to 18 atoms): 178 to 271 s each on 16 vCPUs (AMD EPYC, Intel Xeon).", "relaxation of the lowest candidates by B3LYP-D4 in C-PCM water, in PySCF, 3 runs (3 to 12 atoms): 17 to 139 s each on 4 vCPUs (AMD EPYC).", "vibrations by B3LYP-D4 in C-PCM water, in PySCF, 3 runs (3 to 12 atoms): 7 to 170 s each on 4 vCPUs (AMD EPYC).", "search by a learned potential (OrbMol-v2) plus a model of solvation, 2 runs (3 to 4 atoms): 10 to 60 s each on 4 vCPUs (AMD EPYC).", "def2-TZVPD single points in PySCF, in four functionals in SMD water, and in ωB97M-V also in C-PCM and a vacuum, 5 runs (29 atoms): 667 to 907 s each on 8 vCPUs (AMD EPYC).", "def2-TZVPD single points in PySCF, in four functionals in SMD water, and in ωB97M-V also in C-PCM and a vacuum, 5 runs (3 to 18 atoms): 18 to 325 s each on 4 vCPUs (AMD EPYC, Intel Xeon)."]}